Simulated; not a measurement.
{"formula": "SnTeSe4", "space_group": "P2/m", "property": "Mössbauer parameters", "of": {"nucleus": "119Sn"}, "method": {"name": "r²SCAN+rVV10", "program": "dft", "known_error": "In our tests its isomer shifts missed 27 measured ones by 0.12 mm/s on average, and its splittings were typically a quarter off, and too large for tin(II)."}, "notes": ["The parameters are for atoms at rest. Velocities are for the γ ray of 23.87 keV. The splitting has the sign of eQVzz, for the excited level's tabulated quadrupole moment Q of −132 mb (Stone, IAEA, INDC(NDS)-0833, 2021).", "The isomer shift is against CaSnO₃ or SnO₂, from the density at the nucleus by a straight line that is fitted to the measured shifts of 27 sites. How well it ranks similar crystals hasn't been tested.", "Spin–orbit coupling is left out, which can move the gradients at and beside Sn and Te. In our tests it moved some heavy elements' by next to nothing, and Bi's in Bi₂Se₃ by over half.", "Where the asymmetry is near 1, the signs and Vzz's axis say little."], "caution": "The crystal's structure or ground state is in some doubt; see the notes after the results.", "structure": {"cell": {"a": 6.713, "b": 3.881, "c": 6.655, "beta": 109.32}, "sites": [["Sn", "1a", 0, 0, 0], ["Te", "1e", 0.5, 0.5, 0], ["Se", "2m", 0.2383, 0, 0.7379], ["Se", "2n", 0.2399, 0.5, 0.2545]], "relaxed_in": "r²SCAN+rVV10", "starting_structure": "a calculated one from the Alexandria database"}, "values": {"sites": {"Sn": {"isomer_shift_mm_per_s": 1.4, "quadrupole_splitting_mm_per_s": -0.03, "Vzz_1e21_V_per_m2": 0.35, "asymmetry": 0.93, "Vzz_axis": "along c"}}}, "ground_state": {"method": "r²SCAN+rVV10", "program": "dft", "energy_above_hull_meV_per_atom": 19, "magnetic_order": "none"}, "notes_on_the_results": {"notes": ["By Löwdin's projections, Sn's valence shell holds 1.28 s and 2.10 p electrons, of which the p orbital along the axis of Vzz holds 0.69 electrons, and the two across it 0.70 each on average. These counts move charge from anions to cations, so they compare only between sites with like neighbours, and to about 0.03 electron. In our tests an imbalance of under 0.2 electron followed the gradient poorly. In a few test crystals an s electron was worth about +3.6 mm/s of shift, and a p electron −0.4.", "The remaining notes are on the crystal's structure and ground state.", "The ground state's bands, in r²SCAN+rVV10, touch or overlap only slightly, and that functional can close a real gap."]}, "run_times": {"this_property": ["r²SCAN+rVV10 single point with electric field gradients, 2 runs (6 atoms): 17 s (1,120 k-points) and 27 s (2,376 k-points) on 16 vCPUs (AMD EPYC).", "r²SCAN+rVV10 single point (6 atoms, 560 k-points): 12 s on 16 vCPUs (AMD EPYC).", "Together these used 15 vCPU-minutes."]}}